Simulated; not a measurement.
{"formula": "Cs6AgO2", "space_group": "C2/m", "property": "relaxed structure and formation energy", "method": {"name": "r²SCAN+rVV10", "program": "dft"}, "notes": ["A learned potential took the relaxation's first steps, and DFT finished it. No distortion of lower symmetry was looked for, except any that an order of spins or orbitals brings, so the crystal may be unstable against one.", "The hull is built from a list of measured and predicted phases of these elements, in the same method. Most of those were relaxed by a learned potential and then loosely by DFT, which in a few left the potential's cell as it was.", "In our tests the cohesive energies of 22 transition metals missed by 0.4 eV per atom on average, and a compound carries its elements' errors in proportion.", "The states at the Fermi level are averaged over about 0.1 eV.", "A label such as Cs1 counts that element's sites, in the structure's order.", "The formation energy is relative to bcc Cs, fcc Ag and O₂ molecules.", "Our list of phases has no other structure of this formula, so none was compared."], "values": {"formation_energy_eV_per_atom": -0.726, "energy_above_hull_meV_per_atom": 90, "cohesive_energy_eV_per_atom": 2.23, "band_gap_eV": 0.0, "states_at_fermi_level_per_eV_per_atom": 0.42, "unenhanced_sommerfeld_coefficient_mJ_per_K2_per_mol_of_atoms": 1.0, "density_g_per_cm3": 3.79, "volume_Å3_per_atom": 45.58, "magnetic_order": "none", "dimensions_of_bonding": 3, "is_polar": false, "nearest_neighbours_Å": {"Cs–O": 2.67, "Cs–Ag": 3.71}, "neighbours": {"Cs1": "2 O at 2.78 and 2.90 Å (102° apart), 1 Cs at 3.58 Å and 1 Ag at 3.71 Å", "Cs2": "3 O (1 at 2.90 and 2 at 3.07 Å), 7 Cs at 3.81 to 4.30 Å and 1 Ag at 4.36 Å", "Cs3": "1 O at 2.67 Å and 2 Ag at 3.72 Å", "Ag": "8 Cs (2 at 3.71, 4 at 3.72 and 2 at 4.36 Å)", "O": "6 Cs at 2.67 to 3.07 Å [OCs₆ octahedron, uneven bonds, angles 78 to 106°]"}, "lowest_mixture_of_other_formulas": [{"formula": "Cs11O3", "space_group": "P2_1/c", "share_of_atoms": 0.622, "formation_energy_eV_per_atom": -0.8, "structure_is_from": "the Materials Project"}, {"formula": "Cs2O", "space_group": "R-3m", "share_of_atoms": 0.267, "formation_energy_eV_per_atom": -1.195, "structure_is_from": "the Materials Project"}, {"formula": "Ag", "share_of_atoms": 0.111}], "energy_above_that_mixture_meV_per_atom": 90}, "structure": {"cell": {"a": 14.542, "b": 6.016, "c": 10.954, "beta": 121.12}, "sites": [["Cs", "4i", 0.0205, 0, 0.6757], ["Cs", "4i", 0.2862, 0, 0.4265], ["Cs", "4i", 0.3253, 0, 0.8586], ["Ag", "2a", 0, 0, 0], ["O", "4i", 0.1739, 0, 0.5818]], "relaxed_in": "r²SCAN+rVV10", "before_relaxation": {"source": "a calculated one from the Alexandria database", "space_group": "C2/m", "cell": {"a": 15.118, "b": 6.245, "c": 11.234, "beta": 121.47}, "sites": [["Cs", "4i", 0.0198, 0, 0.6739], ["Cs", "4i", 0.2884, 0, 0.4325], ["Cs", "4i", 0.3215, 0, 0.8534], ["Ag", "2a", 0, 0, 0], ["O", "4i", 0.1728, 0, 0.5778]]}}, "notes_on_the_results": {"notes": ["No moments survive from a start with parallel spins."], "on_the_method": {"known_error": "On compounds with a large volume per atom in our tests, it missed measured formation enthalpies by 0.06 eV per atom and volumes by 1.7% on average. Its competing phases and elements may have used any of our builds. Put on one zero, their energies agreed within 0.13 meV per atom in nine of ten, but about one magnetic run in fifty ended in another state."}}, "run_times": {"relaxation_and_ground_state": ["The learned potential PET-MAD, first guess at the structure, which DFT may not use (9 atoms): 33 s on 4 vCPUs (AMD EPYC).", "r²SCAN+rVV10 single point, 2 runs (9 atoms): 14 s (100 k-points, light settings) and 55 s (24 k-points, spin-polarised) on 4 vCPUs (Intel Xeon).", "r²SCAN+rVV10 single point (9 atoms, 100 k-points, spin-polarised, light settings): 16 s on 16 vCPUs (Intel Xeon).", "r²SCAN+rVV10 relaxation, 2 runs (9 atoms): 19 s (240 k-points, 2 steps) and 24 s (96 k-points, 7 steps) on 16 vCPUs (Intel Xeon).", "r²SCAN+rVV10 single point with band energies (9 atoms, 120 k-points, bands at 169 k-points): 17 s on 16 vCPUs (AMD EPYC).", "Together these used 27 vCPU-minutes."]}}